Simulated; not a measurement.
{"formula": "AgSbTe2", "space_group": "R-3m", "property": "Seebeck coefficient against doping and temperature", "of": {"carriers": "electrons"}, "method": {"name": "Boltzmann equation at a constant relaxation time, on HSE06's bands with spin–orbit coupling, as our own script fitted them to its levels and r²SCAN's", "program": "The DFT code and BoltzTraP2 26.3.1", "known_error": "In our tests on five undoped semimetals at 300 K, it had the wrong sign in two, and missed the measured coefficients by 8 to 79 μV/K, while it gave another, Fe₂VAl, a false gap of about 1 eV. In later tests with the DFT code on ScAs and WSi₂, whose bands overlap by over 1 eV, it had the right signs, and missed their small coefficients by up to 7 μV/K. Our only test on a doped crystal whose bands overlap by over 0.1 eV in r²SCAN was Cu₃SbSe₄, which is really a semiconductor, and there it missed measured coefficients by up to 370 μV/K."}, "notes": ["BoltzTraP2 interpolated the bands from 774 k-points that symmetry leaves distinct, and misses further points near the edges by about 2 meV.", "Each mass is that of one parabolic band with as many electrons and the same conductivity or Seebeck coefficient. Those are of the electrons alone, and count the undoped crystal's own among them.", "The values without an axis are for grains of all orientations side by side.", "While one sign of carrier conducts, the coefficient depends on how the relaxation time changes with energy, and not on its length. The second set of values has scattering in proportion to the density of states, which in doped crystals missed measurements by more, nearly always falling short, and sometimes had the wrong sign. Among undoped semimetals it had the measured sign in CoSi, NbP, NbAs, TaAs and ScAs, but on r²SCAN's bands not in Fe₂VAl.", "Doping only moves the Fermi level in the static crystal's bands, which is crude at 10²¹ per cm³. Phonon drag and polarons are left out, and whether the crystal can be so doped or so heated isn't calculated.", "The remaining notes are on the crystal's structure and ground state.", "r²SCAN+rVV10 puts Cu's and Ag's filled d levels too high, so such a compound's gap is typically 0.6 to 1.1 eV too narrow, and can close."], "caution": "Some of these results are doubtful; see the notes after them.", "structure": {"cell": {"a": 4.314, "c": 20.698}, "sites": [["Ag", "3a", 0, 0, 0], ["Sb", "3b", 0, 0, 0.5], ["Te", "6c", 0, 0, 0.2541]], "relaxed_in": "r²SCAN+rVV10", "starting_structure": "a calculated one from the Materials Project"}, "values": {"net_doping_per_cm3": [1e+18, 1e+19, 1e+20, 1e+21], "seebeck_coefficient_microvolt_per_K": {"300 K": [25, 23, 7, -28], "600 K": [27, 25, 8, -55], "900 K": [19, 17, 3, -73]}, "seebeck_coefficient_with_scattering_by_density_of_states_microvolt_per_K": {"300 K": [-34, -35, -41, -8], "600 K": [-45, -46, -52, -22], "900 K": [-44, -45, -49, -35]}, "seebeck_coefficient_by_axis_microvolt_per_K": {"a": {"300 K": [31, 29, 13, -28], "600 K": [36, 35, 18, -56], "900 K": [29, 28, 13, -73]}, "c": {"300 K": [13, 12, -4, -27], "600 K": [9, 7, -9, -53], "900 K": [-2, -3, -17, -72]}}, "conductivity_over_relaxation_time_1e18_per_ohm_m_s": {"300 K": [55, 55, 53, 150], "600 K": [70, 70, 68, 150], "900 K": [89, 88, 88, 150]}, "conductivity_over_relaxation_time_by_axis_1e18_per_ohm_m_s": {"a": {"300 K": [55, 55, 52, 140], "600 K": [70, 69, 67, 140], "900 K": [88, 88, 87, 140]}, "c": {"300 K": [55, 55, 55, 160], "600 K": [70, 70, 71, 160], "900 K": [89, 89, 90, 170]}}, "undoped_seebeck_coefficient_microvolt_per_K": {"300 K": 25, "600 K": 27, "900 K": 19}, "undoped_seebeck_coefficient_with_scattering_by_density_of_states_microvolt_per_K": {"300 K": -34, "600 K": -45, "900 K": -44}, "undoped_seebeck_coefficient_by_axis_microvolt_per_K": {"a": {"300 K": 31, "600 K": 37, "900 K": 29}, "c": {"300 K": 13, "600 K": 9, "900 K": -2}}, "undoped_conductivity_over_relaxation_time_1e18_per_ohm_m_s": {"300 K": 55, "600 K": 70, "900 K": 89}, "undoped_conductivity_over_relaxation_time_by_axis_1e18_per_ohm_m_s": {"a": {"300 K": 55, "600 K": 70, "900 K": 88}, "c": {"300 K": 55, "600 K": 70, "900 K": 89}}, "undoped_carriers_of_each_sign_per_cm3": {"300 K": 1.7e+20, "600 K": 2.3e+20, "900 K": 3.1e+20}, "fermi_level_above_the_conduction_band_bottom_eV": {"300 K": [0.14, 0.14, 0.16, 0.43], "600 K": [0.16, 0.16, 0.18, 0.42], "900 K": [0.18, 0.18, 0.2, 0.41]}, "conductivity_mass_in_electron_masses": {"300 K": [0.17, 0.17, 0.17, 0.19], "600 K": [0.17, 0.17, 0.18, 0.19], "900 K": [0.18, 0.18, 0.18, 0.19]}, "seebeck_mass_in_electron_masses": {"300 K": [0.78, 0.78, 0.78, 0.93], "600 K": [0.8, 0.8, 0.8, 0.95], "900 K": [0.84, 0.84, 0.85, 0.97]}, "highest_power_factor_over_relaxation_time_1e10_W_per_m_K2_s": {"300 K": 11, "600 K": 44, "900 K": 81}, "doping_at_that_power_factor_per_cm3": {"300 K": 1e+21, "600 K": 1e+21, "900 K": 1e+21}, "seebeck_coefficient_at_that_power_factor_microvolt_per_K": {"300 K": -28, "600 K": -55, "900 K": -73}, "overlap_of_these_bands_eV": 0.25}, "ground_state": {"method": "r²SCAN+rVV10", "program": "dft", "energy_above_hull_meV_per_atom": 11, "magnetic_order": "none"}, "notes_on_the_results": {"notes": ["The bands are r²SCAN's, corrected by a fit to HSE06's own levels at 55 k-points. Near the edges the fit misses a point that is left out of it by about 5 meV, on average.", "The bands have an overlap of 0.25 eV, against an overlap of 0.45 eV in r²SCAN with spin–orbit coupling. A narrow gap or an overlap can change much with the method, and these results with it.", "Within 0.3 eV of their bottom, the conduction bands have minima at a point near k = (0.23, 0.23, 1.5) (6 valleys) and at the zone-boundary point k = (0.5, 0, 0.5) (3 valleys, 0.01 eV higher). Here k is in the reciprocal axes of the conventional cell. Valleys with a barrier of under 15 meV between them count as one.", "If the real crystal has a gap, even HSE06 may leave it too narrow or closed, since the structure was relaxed without one, which can move the bonds that set it.", "The undoped crystal's own electrons and holes change the coefficient by 10 μV/K or more up to 10²⁰ per cm³ at 300 K, up to 10²⁰ at 600 K and up to 10²¹ at 900 K, and the second set's often at heavier doping and lower temperature too. Those values, of which some even have their sign reversed, hang on the overlap, and on giving electrons and holes the same relaxation time.", "The undoped values hang on the overlap, and the coefficient above all on the assumption that electrons and holes have the same relaxation time. At 300, 600 and 900 K the two sets disagree even in its sign, so the bands alone don't settle it.", "The highest power factor is sought among the dopings of 10¹⁷ to 10²¹ per cm³ that give the coefficient the carriers' own sign, and leave the Fermi level within 0.5 eV of the overlap. At 300, 600 and 900 K it is still rising at one of those limits. At 300, 600 and 900 K its coefficient is under 100 μV/K in size, so the carriers' own conduction of heat would leave a poor thermoelectric."]}, "run_times": {"this_property": ["r²SCAN single point, 2 runs (4 atoms): 5 s (108 k-points) and 16 s (2,048 k-points) on 4 vCPUs (AMD EPYC).", "r²SCAN single point with band energies, 3 runs (4 atoms, 500 k-points): from 8 s (bands at 37 k-points) to 13 s (bands at 213 k-points) on 4 vCPUs (AMD EPYC), summing to 29 s.", "r²SCAN single point with band energies (4 atoms, 500 k-points, bands at 664 k-points): 10 s on 16 vCPUs (AMD EPYC).", "r²SCAN+SOC single point with band energies, 11 runs (4 atoms, 500 k-points): from 7 s (bands at 8 k-points) to 21 s (bands at 141 k-points) on 16 vCPUs (AMD EPYC), summing to 2.5 min.", "Gaussian-process model of a hybrid's correction to the bands, 3 runs: 1 to 2 s each on 4 vCPUs (AMD EPYC), summing to 4 s.", "HSE06+SOC single point with band energies, 2 runs (4 atoms, 49 k-points, light settings): 45 s (bands at 20 k-points) and 61 s (bands at 27 k-points) on 16 vCPUs (AMD EPYC).", "BoltzTraP2, band interpolation and Boltzmann transport (4 atoms, 5 bands, 774 irreducible k-points): 30 s on 4 vCPUs (Intel Xeon).", "BoltzTraP2, band interpolation and search for valleys (4 atoms, 5 bands, 774 irreducible k-points): 27 s on 4 vCPUs (Intel Xeon).", "Together these used 78 vCPU-minutes."]}}